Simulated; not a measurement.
{"material": "amorphous Sb₄₀Ge₂₉Te₃₁", "family": "selector and phase-change alloys", "design": {"base": "Ge", "second": "Sb", "second_percent": 40, "third": "Te", "third_percent": 31, "fourth": null, "fourth_percent": 0}, "nominal_atomic_percent": {"Ge": 29.0, "Sb": 40.0, "Te": 31.0}, "method": "A learned potential (a NEP) cooled 6 melts of about 100 atoms (starting temperature 1200 K) at 0.7 K/ps, under 0.3 GPa, and another, PET-MAD, annealed them. r²SCAN+rVV10 then relaxed each glass's atoms and volume at 0 K. The melts were cooled under a load, which was chosen to bring six trial glasses near their measured densities. So fast a quench leaves more disorder than a real glass has, and the composition may really crystallise or unmix. The cells were relaxed in r²SCAN+rVV10 at one k-point, without spin, first by VASP and then more tightly by our DFT code, which moved a cell's atoms by up to 0.64 Å. The density, the neighbours, the spectrum and HSE06's levels are our DFT code's, of the cells as it left them. The moduli, the formation energy and any dielectric constant are VASP's, of the cells as VASP had left them. A cell counts as relaxed if no force is over 0.15 eV/Å. A learned potential proposes how the ions follow a strain or a field, and directions in which it slides are pinned. That can leave one cell's modulus a fifth too high. The moduli are Voigt's averages, an upper bound. Neighbours are counted within 0.4 Å of the sum of their covalent radii but not across four-membered rings, and their means are over the atoms. The mean bond length averages each kind of bond's median. The formation energy is from the elements' crystals and molecules, whose runs had their own cutoff and k-meshes, with no correction. The electrons' responses are plain r²SCAN's. The spectrum is our DFT code's, of independent electrons on a 2×2×2 mesh, with the empty bands raised by HSE06's shift. Tauc's line is fitted where α is 100,000 to 400,000 per cm. The index is at 1550 nm, from that spectrum alone. The index leaves out the defects' absorption, below the Tauc gap or under 0.25 eV in r²SCAN. A nearly gapless cell's index can be a fifth from the others'. The gap between a cell's HSE06 levels is left out where its gap at Γ in r²SCAN+rVV10 is under 0.25 eV, as such a cell may have a lower state with spin. In plain r²SCAN the mean gap of the cells whose HSE06 gaps are given is 0.29 eV at Γ, but 0.04 eV on the spectrum's mesh, so a gap at Γ can overstate a cell's band gap.", "check_against_measurements": {"summary": "Against measurements on chalcogenide films and glasses, this method's mean error, and its root-mean-square error in a change, were: density 3% low and 4% (32 cases, and 1 with no value); Young's modulus 14% low and 20% (32 cases); index 7% high and 11% (18 cases); dielectric constant κ 4% high and 24% (8 cases, and 2 with no value); Tauc gap 22% low and 29% (27 cases). Over amorphous materials of all sorts, they were 1% high and 2% for 50 bond lengths, and 1% high and 13% for 53 coordination numbers. Between like materials the Tauc gap did no better than predicting no change. There were too few cases to judge dielectric constant κ. No formation energy or thermal conductivity was compared. The check didn't have our DFT code's relaxation, spectra and levels, so the errors with those are untested.", "properties": {"density": {"bar": "met", "least_change_taken_as_resolved": "10%"}, "Young's modulus": {"bar": "missed, with an error in a change of 20%, against a bar of 13% and 44% for predicting no change", "least_change_taken_as_resolved": "22%"}, "refractive index": {"bar": "missed, with an error in a change of 11%, against a bar of 3.5% and 22% for predicting no change", "least_change_taken_as_resolved": "13%"}, "mean bond length": {"bar": "missed, with an error in a change of 2.7% among films, against a bar of 2% and 22% for predicting no change", "least_change_taken_as_resolved": "4%"}, "mean coordination number": {"bar": "missed, with an error in a change of 13% (15% among films), against a bar of 10% and 69% for predicting no change", "least_change_taken_as_resolved": "17%"}}, "failed": {"Tauc gap, between like materials": "an error in a change of 29%, against a bar of 9% and 24% for predicting no change"}}, "density_g_per_cm3": {"mean": 5.851, "standard_error": 0.032, "cells": 6}, "youngs_modulus_gpa": null, "refractive_index": {"mean": 5.514, "standard_error": 0.117, "cells": 6}, "mean_coordination": {"mean": 3.11, "standard_error": 0.016, "cells": 6}, "mean_bond_length_angstrom": {"mean": 2.752, "standard_error": 0.004, "cells": 6}, "formation_energy_ev_per_atom": {"mean": 0.093, "standard_error": 0.002, "cells": 6}, "reuss_lower_bound_on_youngs_modulus_gpa": null, "neighbours": {"Ge": {"Ge": {"number": 1.276, "median_distance_angstrom": 2.489}, "Sb": {"number": 1.27, "median_distance_angstrom": 2.693}, "Te": {"number": 1.305, "median_distance_angstrom": 2.668}}, "Sb": {"Ge": {"number": 0.921, "median_distance_angstrom": 2.693}, "Sb": {"number": 1.483, "median_distance_angstrom": 2.93}, "Te": {"number": 0.812, "median_distance_angstrom": 2.902}}, "Te": {"Ge": {"number": 1.22, "median_distance_angstrom": 2.668}, "Sb": {"number": 1.048, "median_distance_angstrom": 2.902}}}, "each_cells_hse06_gap_between_levels_at_gamma_ev": [0.411, null, 0.474, 0.386, 0.403, 0.491], "hse06_shift_of_the_spectrum_ev": 0.192, "each_cells_refractive_index": [5.733, 5.812, 5.043, 5.504, 5.375, 5.628], "notes_on_the_results": {"why_null": "Values of youngs_modulus_gpa and reuss_lower_bound_on_youngs_modulus_gpa that aren't known to be sound are left out.", "remarks": ["Cell 1 gave no response to a field. As VASP had left it, its gap in r²SCAN is under 0.25 eV, which is too narrow for a finite field.", "Cell 2 gave no response to a field. As VASP had left it, its gap in r²SCAN is under 0.25 eV, which is too narrow for a finite field.", "Cell 3 gave no response to a field. As VASP had left it, its gap in r²SCAN is under 0.25 eV, which is too narrow for a finite field.", "Cell 4 gave no response to a field. As VASP had left it, its gap in r²SCAN is under 0.25 eV, which is too narrow for a finite field.", "HSE06's highest filled and lowest empty levels at Γ may be a defect's.", "HSE06's shift is how much further apart it puts the six levels on each side of the gap, on average, than r²SCAN does.", "No Tauc gap is given, since the fitted line ends below the cells' lowest transitions.", "The cells that have a spectrum have a mean density of 5.851 g/cm³.", "These cells' mean spectrum absorbs at the index's wavelength (α is about 100,000 cm⁻¹), so that figure is the real part."]}, "run_times": ["melt and quench on a learned NEP in LAMMPS, and an anneal on PET-MAD-S 1.6, 6 runs (100 atoms): 920 to 1,494 s each on 4 vCPUs (AMD EPYC).", "r²SCAN+rVV10 relaxation in our DFT code, 6 runs (100 atoms): 59 to 252 s each on 8 vCPUs (AMD EPYC).", "r²SCAN optical spectrum and HSE06 levels in our DFT code, 6 runs (100 atoms): 117 to 228 s each on 16 vCPUs (AMD EPYC)."]}